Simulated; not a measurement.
{"formula": "Sr2NiTeO6", "space_group": "P2_1/c", "property": "magnetic ground state among collinear orders", "method": {"name": "r²SCAN+U (U = 2.4 eV on Ni)", "program": "dft", "known_error": "On oxides and halides with a U in our tests, it told rightly whether a magnet has a net moment or is an antiferromagnet in 158 of 184, missed measured ordered moments by 0.3 μB on average, and gave an order to 10 of 11 that really have none. Its competing phases and elements may have used any of our builds. Put on one zero, their energies agreed within 0.13 meV per atom in nine of ten, but about one magnetic run in fifty ended in another state."}, "notes": ["The moments are spins alone, and a site's is that within a sphere whose radius is about 0.4 of its atom's shortest bond.", "The values with spin–orbit coupling rest on a further run, with no atom moved and the spins started along c. All the others leave it out.", "In our tests on oxides of divalent Mn or Ni, the gap in r²SCAN with a U was mostly too narrow, by up to 1.8 eV."], "caution": "Some of these results are doubtful; see the notes after them.", "values": {"magnetic_order": "antiferromagnetic", "kind_of_order_is_decided_in_this_method": true, "net_moment_μB_per_formula_unit": 0.0, "site_moments_μB": {"Ni": [1.72, -1.72]}, "with_spin_orbit": {"sizes_of_spin_moments_μB": {"Ni": 1.71}}, "without_it_on_the_same_k_points": {"sizes_of_spin_moments_μB": {"Ni": 1.72}}, "list_of_orders": [{"order": "the ground state's order (spins opposed in 3/5 of the Ni–Ni pairs at 5.60 Å and all at 5.63 Å)", "energy_meV_per_magnetic_atom": -17.8}, {"order": "spins opposed in 4/5 of the Ni–Ni pairs at 5.60 Å and none at 5.63 Å", "energy_meV_per_magnetic_atom": -16.9}, {"order": "spins opposed in 3/5 of the Ni–Ni pairs at 5.60 Å and none at 5.63 Å", "energy_meV_per_magnetic_atom": -13.0}, {"order": "spins opposed in 2/5 of the Ni–Ni pairs at 5.60 Å and all at 5.63 Å", "energy_meV_per_magnetic_atom": -12.1}, {"order": "parallel spins", "energy_meV_per_magnetic_atom": 0}]}, "structure": {"cell": {"a": 5.629, "b": 5.588, "c": 9.7, "beta": 125.41}, "sites": [["Sr", "4e", 0.2523, 0.0148, 0.7496], ["Ni", "2a", 0, 0, 0], ["Te", "2d", 0.5, 0, 0.5], ["O", "4e", 0.2061, 0.0045, 0.2597], ["O", "4e", 0.2688, 0.721, 0.0281], ["O", "4e", 0.3092, 0.2381, 0.0279]], "relaxed_in": "r²SCAN+U (U = 2.4 eV on Ni)", "starting_structure": "a calculated one from the Alexandria database"}, "ground_state": {"method": "r²SCAN+U", "program": "dft", "energy_above_hull_meV_per_atom": 0}, "notes_on_the_results": {"notes": ["By their coarse meshes of k-points, the list's energies can be several meV off.", "Spins are opposed in 3/5 of the Ni–Ni pairs at 5.60 Å and in all at 5.63 Å. The spins form alternating (1 1 −1) layers, 4.0 Å apart.", "This is the lowest state found from nine collinear starts. The list's distances and energies, per Ni, are from rougher runs with fewer k-points, on the structure relaxed from parallel spins. With the full k-points, and relaxed only where that promised a gain, this state lies 17.7 meV per Ni below parallel spins. Relaxing this order promised next to no gain, so its structure is the one to which the parallel start relaxed. The list leaves out further states, from −8.2 up."]}}